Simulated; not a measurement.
{"property": "binding energies and charge levels of a defect pair", "host": "zinc-blende GaAs", "formula": "GaAs", "space_group": "F-43m", "defect": "Cu on a site of Ga next to O on a site of As", "symbol": "Cu_Ga–O_As", "method": "The defects' values and the gaps are calculated by DFT, and not measured. The main ones are the hybrid HSE06's, with r²SCAN's beside them where those were obtained. The program is the DFT code (and for some runs version 0.2.0), a plane-wave PAW code, at 420 eV, with one mean-value k-point in each supercell. In every functional the cell is held at r²SCAN's lattice, and the host's sites and the distances between them are r²SCAN's. At each charge r²SCAN relaxed many starts in the small cell (sites, bonds made or broken, spins and random moves), and the best of those in the main cell. HSE06 then relaxed the best few at the charges that might be stable, with further starts where a carrier might settle on one atom. In the main cell the lowest states' energies add r²SCAN's change from that k-point to a 2×2×2 mesh. Charged cells have Kumagai and Oba's correction (Phys. Rev. B 89, 195205), by our own code, with the static permittivity. Band edges are the perfect crystal's in the same functional, a hybrid's from a coarse mesh plus r²SCAN's change to a fine one, and they aren't shifted to the measured gap. As a check of the size, r²SCAN's lowest structures were relaxed again in the large cell. There is no spin–orbit coupling, dispersion term or vibrational energy. Each run's spin is collinear and fixed. Open shells with no net spin were tried only on dangling bonds in a covalent crystal, or where some moments had turned over by themselves. Holes on separate anions were mostly tried only with parallel spins, so their net spin is undecided.", "known_error": "Against 60 measured levels of pairs, most of them in Si and none a deep one in an oxide, this method's HSE06 missed by 0.09 eV on average and by at most 0.42, so close levels or spins may be in the wrong order, and 14 of the 60 came out metastable or at or beyond a band's edge. Against 18 measured binding energies HSE06 missed by 0.21 eV on average and by at most 0.74, nearly always binding too strongly. Other functionals' values weren't checked against measurements. Levels in wide-gap oxides and nitrides are probably less sure, since they move with the share of exact exchange. The large cell moved about 95% of r²SCAN's levels and bindings by 0.09 eV or less, though it tends to move a layered host's further. Searching 61 defects again, with three times the random moves, found a lower state in HSE06 for 5 of them, by 0.2 to 0.5 eV, and at 7 of 183 stable charges.", "definitions": "The two parts are nearest neighbours of their kinds of site, and an interstitial lies beside its partner or on an atom beside it. A binding energy is the separate parts' energy less the pair's, so it's positive where they attract. At a fixed charge the parts share it in the cheapest way that their counted states allow, which may leave a hole (h⁺) or an electron (e⁻) to the crystal. At a given Fermi level each has its own stable charge, and electrons come and go at that level. A neutral defect is the lowest of its neutral state and its charged ones with their carriers given to the crystal, at the band's edge or self-trapped. Each charge has the lowest sites, shape and spin that were found for it, so a level may join states on unlike sites. Levels are thermodynamic. Stable charges, structures and unlabelled values are HSE06's. A level at or just beyond an edge is of a localised state, and may lie inside the real gap, above all where HSE06's is too narrow. Another functional's values are for the same charges, from its own valence band, and may lie outside its own gap. They're left out where no such state was obtained in it, or its lowest isn't counted. A state isn't counted if a carrier has over 30% of its weight spread on the far half of the atoms, so shallow, hydrogen-like levels are missing, and such a donor or acceptor shows as charged across the gap. Nor is one in which the host breaks down at an extreme charge, by joining its anions with more holes than the parts bring or by further atoms leaving their sites, though most that have a milder charge's shape do count, as do most pairs with v_O at +2. Such states weren't searched in full. A state's energy is its cell's less the perfect cell's, with its electrons exchanged at the valence band's top and no reservoir for its atoms. Its nearest atoms are in Å from its middle. An atom's moment is the spin in its share of the cell, which can be a neighbour's dangling bond's. A small v is a vacancy.", "notes_with_values_in_HSE06_unless_they_name_another_method": ["Some of these results are doubtful; see the notes after them."], "band_gap_eV": {"HSE06": 1.35, "r2SCAN": 0.96}, "binding_energies": {"at_fixed_charge": [{"reaction": "Cu_Ga(-1) + O_As(+1) → Cu_Ga–O_As(0)", "binding_eV": {"HSE06": 0.98, "r2SCAN": 0.89, "r2SCAN_in_the_large_cell": 0.91}}, {"reaction": "Cu_Ga(-2) + O_As(+1) → Cu_Ga–O_As(-1)", "binding_eV": {"HSE06": 1.27, "r2SCAN": 1.17, "r2SCAN_in_the_large_cell": 1.17}}], "by_fermi_level_in_HSE06": [{"fermi_level": "the valence band's top", "reaction": "Cu_Ga(0) + O_As(+1) + e⁻ → Cu_Ga–O_As(0)", "binding_eV": {"HSE06": 0.8}}, {"fermi_level": "mid-gap", "reaction": "Cu_Ga(-2) + O_As(+1) → Cu_Ga–O_As(-1)", "binding_eV": {"HSE06": 1.27}}, {"fermi_level": "the conduction band's bottom", "reaction": "Cu_Ga(-2) + O_As(-1) → Cu_Ga–O_As(-1) + 2 e⁻", "binding_eV": {"HSE06": 0.52}}], "between_neutral_defects_in_HSE06": {"binding_eV": {"HSE06": 1.84}, "with_their_carriers_in_the_crystal": []}, "further_apart_in_r2SCAN": {"charge": -1, "about": "Some pairings beyond nearest neighbours, on the nearest pair's kinds of site, each relaxed once at its spin, with no search. A negative energy means that it's bound more strongly.", "pairings": [{"sites_apart_Å": 4.7, "energy_above_the_nearest_pair_eV": {"r2SCAN": 0.65}}]}}, "stable_charges_in_HSE06": [0, -1], "charge_transition_levels": [{"transition": "(0/-1)", "above_valence_band_eV": {"HSE06": 0.19, "r2SCAN": 0.15, "r2SCAN_in_the_large_cell": 0.16}, "below_conduction_band_in_HSE06_eV": 1.15}], "parts_alone": {"Cu_Ga": {"stable_charges_in_HSE06": [0, -1, -2], "charge_transition_levels": [{"transition": "(0/-1)", "above_valence_band_eV": {"HSE06": 0.18, "r2SCAN": 0.16, "r2SCAN_in_the_large_cell": 0.14}, "below_conduction_band_in_HSE06_eV": 1.17}, {"transition": "(-1/-2)", "above_valence_band_eV": {"HSE06": 0.49, "r2SCAN": 0.42, "r2SCAN_in_the_large_cell": 0.42}, "below_conduction_band_in_HSE06_eV": 0.86}]}, "O_As": {"stable_charges_in_HSE06": [1, -1], "charge_transition_levels": [{"transition": "(+1/-1)", "above_valence_band_eV": {"HSE06": 0.97, "r2SCAN": 0.73, "r2SCAN_in_the_large_cell": 0.72}, "below_conduction_band_in_HSE06_eV": 0.38}], "levels_of_metastable_charges_between": [{"transition": "(+1/0)", "above_valence_band_eV": {"HSE06": 1.04, "r2SCAN": 0.76, "r2SCAN_in_the_large_cell": 0.76}, "below_conduction_band_in_HSE06_eV": 0.31}, {"transition": "(0/-1)", "above_valence_band_eV": {"HSE06": 0.9, "r2SCAN": 0.7, "r2SCAN_in_the_large_cell": 0.69}, "below_conduction_band_in_HSE06_eV": 0.44}]}}, "states": [{"method": "HSE06, with r²SCAN's change to the finer mesh in its energy", "charge": 0, "stable_for_fermi_levels_eV": [0.0, 0.19], "net_spin_μB": 1, "structure": "One Cu lies 0.40 Å from a 4-fold site of Ga, with 3 As at 2.30 to 2.35 Å. One O lies 0.55 Å from a 4-fold site of As, with 3 Ga at 2.00 Å. Those two atoms are 3.40 Å apart. Its largest moments, in μB, are 0.22 on Cu, 0.17 on As and 0.15 on As.", "energy_eV": {"HSE06": 1452.513}, "of_which_Kumagai_Oba_correction_eV": 0, "nearest_atoms": ["Cu -1.00 0.99 0.96", "O 1.00 -0.99 -0.96", "Ga -0.45 -1.96 -1.93", "Ga 1.96 0.46 -1.93", "Ga 1.97 -1.96 0.50", "As -2.16 2.17 -0.64", "As -2.10 -0.63 2.24", "As 0.63 2.11 2.23"]}, {"method": "HSE06, with r²SCAN's change to the finer mesh in its energy", "charge": -1, "stable_for_fermi_levels_eV": [0.19, 1.35], "net_spin_μB": 0, "structure": "One Cu lies 0.39 Å from a 4-fold site of Ga, with 3 As at 2.31 to 2.32 Å. One O lies 0.56 Å from a 4-fold site of As, with 3 Ga at 1.99 to 2.00 Å. Those two atoms are 3.40 Å apart.", "energy_eV": {"HSE06": 1452.706}, "of_which_Kumagai_Oba_correction_eV": 0.138, "nearest_atoms": ["Cu -0.98 -0.98 -0.98", "O 0.98 0.98 0.98", "Ga 1.94 -0.48 1.94", "Ga -0.48 1.94 1.94", "Ga 1.94 1.94 -0.48", "As 0.64 -2.15 -2.15", "As -2.15 -2.15 0.64", "As -2.15 0.64 -2.15"]}, {"method": "HSE06, with r²SCAN's change to the finer mesh in its energy", "charge": -2, "stable_for_fermi_levels_eV": null, "net_spin_μB": 1, "structure": "One O lies 0.51 Å from a 4-fold site of As, with 3 Ga at 1.98 Å. One Cu lies 0.32 Å from a 4-fold site of Ga, with 3 As at 2.32 Å. Those two atoms are 3.29 Å apart. No atom near it has a moment of 0.1 μB.", "energy_eV": {"HSE06": 1454.464}, "of_which_Kumagai_Oba_correction_eV": 0.418}], "search": {"charges_tried": [-3, -2, -1, 0, 1, 2, 3], "r2SCAN_relaxations_in_the_small_cell": 319, "r2SCAN_relaxations_in_the_main_cell": 17, "HSE06_relaxations": 5}, "host_crystal": {"lattice": "relaxed in r²SCAN", "primitive_cell_Å": ["2.8335 -2.8335 0.0000", "-2.8335 0.0000 -2.8333", "2.8335 2.8335 0.0000"], "atoms_Å": ["Ga 0.0000 0.0000 0.0000", "As 1.4167 -1.4167 -1.4167"], "static_permittivity_in_r2SCAN_xx_yy_zz": [13.6, 13.6, 13.6], "supercells": {"small": {"atoms": 64, "nearest_image_Å": 11.3}, "main": {"atoms": 216, "nearest_image_Å": 17.0, "matrix": [[3, 6, 3], [3, 0, 3], [3, 0, -3]], "k_point": [0.23, -0.23, -0.25]}, "large": {"atoms": 440, "nearest_image_Å": 23.7}}}, "notes_on_the_results": {"notes_with_values_in_HSE06_unless_they_name_another_method": ["O_As(-1) has more of the host's atoms off their sites than at +1, so its further carriers may be held by the rearranged host as much as by the defect."]}, "run_times": ["search of many r²SCAN relaxations, four at a time, in the small cell, 11 runs (64 atoms): 1,237 to 2,575 s each on 16 vCPUs (AMD EPYC).", "r²SCAN relaxation, in the main cell: 72 s on 32 vCPUs (AMD EPYC).", "r²SCAN relaxation, in the main cell, 18 runs: 7 to 21 s each on one H100.", "HSE06 band edges, in the primitive cell (2 atoms): 15 s on 32 vCPUs (AMD EPYC).", "r²SCAN band edges, in the primitive cell, 2 runs (2 atoms): 6 to 25 s each on 32 vCPUs (AMD EPYC).", "HSE06 relaxation, in the main cell, 6 runs: 16 to 72 s each on one H100.", "r²SCAN single point, in the main cell on 2×2×2 k-points: 273 s on 32 vCPUs (AMD EPYC).", "r²SCAN single point, in the main cell on 2×2×2 k-points, 12 runs: 11 to 23 s each on one H100.", "r²SCAN single point, in the main cell, 4 runs: 5 to 9 s each on one H100.", "r²SCAN relaxation, in the large cell, 4 runs: 14 to 57 s each on one H100."]}